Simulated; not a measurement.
{"material": "ScPd₂Ga on O-terminated diamond(111)", "family": "contacts to diamond", "design": {"semiconductor": "diamond", "face": "(111)", "contact": "ScPd2Ga", "termination": "O"}, "name": "ScPd₂Ga on O-terminated diamond(111)", "semiconductor": "diamond", "semiconductor_face": "(111)", "contact": "ScPd2Ga", "contact_structure": "relaxed from COD 1523491", "contact_space_group": "Fm-3m", "spin": "none, so any magnetic order is left out", "terminating_element": "O", "segregated_element": null, "method": "Periodic cells of alternating semiconductor and contact, each with two interfaces and its own orientation of the contact, which takes the strain. The learned potential PET-MAD chose each cell's endings and arrangement. Our DFT code then relaxed all but the semiconductor's middle in r²SCAN (PAW, 480 eV). A barrier joins r²SCAN's Fermi level to the bulk's HSE06 band edges through the electrostatic potential in that middle, with spin–orbit coupling in the valence edge. It and the interface energy are means of the cell's two interfaces. The interface energy is against the bulk semiconductor and the strained contact, whose strain energy is the learned potential's, at the chemical potentials given, which are in the middle of any range that is left free, and against the pure element for any added atoms. That with no reservoir has each cell at the potentials that favour it least, of those that the two crystals allow. A relaxation has settled once its forces are under 0.12 eV/Å and the next step promises under 0.03 eV, or once they are under 0.35 eV/Å and two steps have gained under 0.03 eV.", "check_against_measurements": {"summary": "This method failed its comparison with measurements on such contacts. Against published hole barriers of 38 contacts on bare or terminated diamond, it was 0.62 eV off (root mean square), and 0.31 eV too high on average. The difference between two contacts or terminations was 0.66 eV off, which ties with the 0.67 eV of predicting none. Compounds and interface energies are unchecked. That comparison came before terminated faces were made to keep their order, and a rerun of most of those cases was no better. The calculated gap is 5.30 eV, against a measured 5.47 (as quoted by Baumann and Nemanich, Journal of Applied Physics 83, 2072, 1998). So these values are this method's, and aren't known to be a real contact's.", "properties": {}}, "notes": ["with one cell, the barrier is that of the arrangement found, and another search could give a different one", "the interface energy includes the added atoms' binding, against their own gas or crystal, so it can be negative", "every interface is clean and at 0 K; the search lets the outer 3 to 4 Å of each crystal mix, which for a reactive metal can take up most or all of the contact, as that may be only 11 Å thick", "the search is short and can miss the lowest arrangement, and the barriers have no image lowering or band bending", "the k-mesh is shifted to leave out the zone's centre, so states at a band's very edge aren't sampled; a negative barrier means that the Fermi level lies in the band, and its size is rough", "VASP supplied the band edges' small steps from the k-mesh to the true extrema, and the spin–orbit shift", "each face has one terminating atom for each of its outer atoms, and the search favoured arrangements that keep that layer on it under the contact"], "electron_barrier_eV": 4.25, "hole_barrier_eV": 1.05, "hse06_band_gap_eV": 5.3, "interface_energy_J_per_m2": -5.1, "interface_energy_with_no_reservoir_J_per_m2": -3.93, "values_are": "means over the cells", "cells_without_a_result": 0, "barrier_standard_error_eV": 0.52, "barrier_standard_error_is": "from the 0.52 eV by which such a contact's cells usually scatter", "chemical_potentials_against_the_elements_eV": {"C": 0.0, "Sc": -1.2, "Pd": -0.6, "Ga": -1.2}, "cells": [{"contact_face": "(111)", "contact_strains_percent": [-2.7, -2.7], "area_angstrom2": 32.9, "formula": "C132Ga6O12Pd12Sc8", "electron_barrier_eV": 4.25, "hole_barrier_eV": 1.05, "interface_energy_J_per_m2": -5.1, "k_mesh": [6, 4, 1], "largest_force_eV_per_angstrom": 0.239, "relaxation_settled": true, "thickest_mixed_layer_angstrom": 0.0, "contact_atoms": 26, "contact_atoms_over_3.6_angstrom_from_the_semiconductors": 22, "structure_from_the_learned_potential": {"lattice_angstrom": [[0.0, 4.361, 0.0], [-7.553, 0.0, 0.0], [-1.272, 0.723, 38.661]], "species": ["Pd", "Pd", "Ga", "Ga", "Pd", "Pd", "Sc", "Sc", "O", "O", "O", "O", "O", "O", "C", "C", "C", "C", "C", "C", "C", "C", "C", "C", "C", "C", "C", "C", "C", "C", "C", "C", "C", "C", "C", "C", "C", "C", "C", "C", "C", "C", "C", "C", "C", "C", "C", "C", "C", "C", "C", "C", "C", "C", "C", "C", "C", "C", "C", "C", "C", "C", "C", "C", "C", "C", "C", "C", "C", "C", "C", "C", "C", "C", "C", "C", "C", "C", "C", "C", "C", "C", "C", "C", "C", "C", "C", "C", "C", "C", "C", "C", "C", "C", "C", "C", "C", "C", "C", "C", "C", "C", "C", "C", "C", "C", "C", "C", "C", "C", "C", "C", "C", "C", "C", "C", "C", "C", "C", "C", "C", "C", "C", "C", "C", "C", "C", "C", "C", "C", "C", "C", "C", "C", "C", "C", "C", "C", "C", "C", "C", "C", "C", "C", "C", "C", "O", "O", "O", "O", "O", "O", "Sc", "Sc", "Pd", "Pd", "Ga", "Ga", "Pd", "Pd", "Sc", "Sc", "Pd", "Pd", "Ga", "Ga", "Pd", "Pd", "Sc", "Sc"], "cartesian_positions_angstrom": [[-6.296, 3.634, -16.211], [-2.521, 1.454, -16.192], [-1.26, 3.633, -15.55], [-5.039, 1.453, -15.554], [-7.554, 1.452, -14.89], [-3.782, 3.632, -14.888], [-2.519, 1.451, -13.078], [-6.297, 3.632, -13.082], [-3.796, 2.192, -11.903], [-0.02, 0.013, -11.908], [-2.515, 4.332, -11.906], [-1.237, 2.189, -11.904], [-5.014, 0.009, -11.909], [-6.295, 2.156, -11.905], [-3.783, 2.185, -10.543], [-0.004, 4.361, -10.548], [-2.518, 4.349, -10.546], [-1.249, 2.18, -10.544], [-5.027, -0.001, -10.549], [-6.292, 2.17, -10.546], [-5.036, 2.906, -10.008], [-3.778, 0.723, -10.01], [-2.515, 2.903, -10.008], [-6.293, 0.725, -10.009], [0.003, 2.904, -10.008], [-1.256, 0.722, -10.009], [-5.038, 2.904, -8.481], [-3.775, 0.728, -8.483], [-2.514, 2.905, -8.48], [-6.292, 0.722, -8.481], [-7.555, 2.905, -8.48], [-1.254, 0.723, -8.482], [-3.777, 3.63, -7.963], [-7.55, 1.451, -7.959], [-6.295, 3.63, -7.96], [-2.513, 1.45, -7.96], [-1.259, 3.631, -7.96], [-5.034, 1.452, -7.96], [-3.776, 3.633, -6.422], [0.004, 1.447, -6.42], [-6.295, 3.63, -6.42], [-2.512, 1.453, -6.422], [-1.256, 3.631, -6.424], [-5.032, 1.446, -6.421], [-6.29, 2.175, -5.906], [-7.553, 4.355, -5.903], [-1.254, 2.177, -5.909], [-3.772, 2.177, -5.911], [-2.515, 4.36, -5.911], [-5.036, -0.006, -5.904], [-1.252, 2.177, -4.366], [-6.29, 2.177, -4.364], [-7.552, 4.358, -4.367], [-3.776, 2.176, -4.368], [-2.517, -0.005, -4.368], [-5.04, -0.003, -4.365], [-3.778, 0.721, -3.854], [-5.032, 2.904, -3.852], [-1.257, 0.722, -3.852], [-2.515, 2.9, -3.856], [-6.298, 0.724, -3.85], [-7.547, 2.906, -3.853], [-3.777, 0.727, -2.313], [-5.036, 2.907, -2.313], [-1.259, 0.727, -2.313], [-2.518, 2.907, -2.313], [-6.294, 0.727, -2.313], [-7.553, 2.907, -2.313], [-2.518, 1.454, -1.799], [-3.777, 3.634, -1.799], [0.0, 1.454, -1.799], [-1.259, 3.634, -1.799], [-5.036, 1.454, -1.799], [-6.294, 3.634, -1.799], [-2.518, 1.454, -0.257], [-3.777, 3.634, -0.257], [0.0, 1.454, -0.257], [-1.259, 3.634, -0.257], [-5.036, 1.454, -0.257], [-6.294, 3.634, -0.257], [-1.259, 2.18, 0.257], [-2.518, 4.361, 0.257], [-6.294, 2.18, 0.257], [0.0, 4.361, 0.257], [-3.777, 2.18, 0.257], [-5.036, 4.361, 0.257], [-1.259, 2.18, 1.799], [-2.518, 4.361, 1.799], [-6.294, 2.18, 1.799], [0.0, 4.361, 1.799], [-3.777, 2.18, 1.799], [-5.036, 4.361, 1.799], [0.0, 2.907, 2.313], [-1.259, 0.727, 2.313], [-5.036, 2.907, 2.313], [-6.294, 0.727, 2.313], [-2.518, 2.907, 2.313], [-3.777, 0.727, 2.313], [-0.006, 2.905, 3.851], [-1.262, 0.726, 3.851], [-5.04, 2.904, 3.853], [-6.302, 0.722, 3.852], [-2.522, 2.907, 3.852], [-3.78, 0.724, 3.855], [-1.262, 3.634, 4.364], [-7.557, 1.454, 4.363], [-6.3, 3.629, 4.36], [-5.042, 1.45, 4.364], [-3.781, 3.63, 4.365], [-2.519, 1.454, 4.364], [-1.265, 3.628, 5.906], [-6.303, 3.625, 5.901], [-3.787, 3.625, 5.905], [-0.008, 1.446, 5.902], [-5.045, 1.445, 5.905], [-2.526, 1.447, 5.906], [-7.558, 4.356, 6.416], [-2.527, 4.353, 6.417], [-3.787, 2.171, 6.417], [-1.264, 2.173, 6.417], [-5.045, 4.353, 6.416], [-6.303, 2.172, 6.416], [-3.786, 2.175, 7.955], [-2.523, 4.35, 7.957], [-0.01, 4.355, 7.955], [-1.267, 2.174, 7.955], [-6.301, 2.171, 7.957], [-5.044, 4.357, 7.954], [-1.268, 0.722, 8.475], [-6.304, 0.717, 8.478], [-5.042, 2.903, 8.475], [-2.526, 2.898, 8.475], [-3.782, 0.722, 8.473], [-0.008, 2.901, 8.476], [-1.27, 0.717, 10.003], [-5.047, 2.898, 10.004], [-2.525, 2.901, 10.003], [-3.784, 0.724, 10.004], [-6.304, 0.724, 10.006], [-0.008, 2.9, 10.006], [-5.052, 1.442, 10.542], [-6.296, 3.624, 10.54], [-0.013, 1.454, 10.543], [-2.517, 1.444, 10.541], [-3.785, 3.636, 10.537], [-1.274, 3.623, 10.542], [-6.283, 3.62, 11.901], [-5.057, 1.431, 11.902], [-0.014, 1.475, 11.905], [-2.507, 1.432, 11.902], [-3.787, 3.651, 11.9], [-1.284, 3.617, 11.902], [-0.008, 4.358, 13.078], [-3.783, 2.175, 13.077], [-6.3, 2.179, 14.889], [-2.526, 4.359, 14.889], [-1.268, 2.179, 15.546], [-5.043, 4.359, 15.549], [-0.009, 4.36, 16.202], [-3.786, 2.179, 16.213], [-6.308, 2.181, 17.42], [-2.525, 4.361, 17.419], [-1.27, 2.181, 18.496], [-5.047, 4.361, 18.493], [-0.01, 4.361, 19.335], [-3.79, 2.181, 19.325], [-6.306, 2.182, 20.166], [-2.528, 4.362, 20.158], [-5.044, 4.36, 21.24], [-1.279, 2.18, 21.239]]}, "structure_relaxed_in_r2scan": {"lattice_angstrom": [[0.0, 4.361, 0.0], [-7.553, 0.0, 0.0], [-1.206, 0.717, 38.682]], "species": ["Pd", "Pd", "Ga", "Ga", "Pd", "Pd", "Sc", "Sc", "O", "O", "O", "O", "O", "O", "C", "C", "C", "C", "C", "C", "C", "C", "C", "C", "C", "C", "C", "C", "C", "C", "C", "C", "C", "C", "C", "C", "C", "C", "C", "C", "C", "C", "C", "C", "C", "C", "C", "C", "C", "C", "C", "C", "C", "C", "C", "C", "C", "C", "C", "C", "C", "C", "C", "C", "C", "C", "C", "C", "C", "C", "C", "C", "C", "C", "C", "C", "C", "C", "C", "C", "C", "C", "C", "C", "C", "C", "C", "C", "C", "C", "C", "C", "C", "C", "C", "C", "C", "C", "C", "C", "C", "C", "C", "C", "C", "C", "C", "C", "C", "C", "C", "C", "C", "C", "C", "C", "C", "C", "C", "C", "C", "C", "C", "C", "C", "C", "C", "C", "C", "C", "C", "C", "C", "C", "C", "C", "C", "C", "C", "C", "C", "C", "C", "C", "C", "C", "O", "O", "O", "O", "O", "O", "Sc", "Sc", "Pd", "Pd", "Ga", "Ga", "Pd", "Pd", "Sc", "Sc", "Pd", "Pd", "Ga", "Ga", "Pd", "Pd", "Sc", "Sc"], "cartesian_positions_angstrom": [[-6.304, 3.638, -16.204], [-2.528, 1.457, -16.201], [-1.263, 3.638, -15.556], [-5.04, 1.457, -15.556], [-7.546, 1.457, -14.897], [-3.77, 3.638, -14.897], [-2.517, 1.46, -13.1], [-6.292, 3.639, -13.103], [-3.803, 2.198, -11.916], [-0.023, 0.016, -11.917], [-2.518, 4.333, -11.92], [-1.233, 2.201, -11.913], [-5.009, 0.017, -11.916], [-6.289, 2.153, -11.92], [-3.781, 2.187, -10.563], [-0.007, 4.372, -10.564], [-2.518, 4.354, -10.566], [-1.251, 2.188, -10.561], [-5.025, 0.008, -10.562], [-6.294, 2.172, -10.567], [-5.036, 2.902, -10.014], [-3.774, 0.724, -10.012], [-2.517, 2.908, -10.012], [-6.294, 0.729, -10.014], [0.003, 2.905, -10.014], [-1.258, 0.726, -10.014], [-5.035, 2.902, -8.483], [-3.774, 0.731, -8.486], [-2.519, 2.911, -8.484], [-6.297, 0.724, -8.485], [-7.549, 2.91, -8.482], [-1.259, 0.726, -8.487], [-3.778, 3.638, -7.961], [-7.554, 1.457, -7.965], [-6.292, 3.632, -7.963], [-2.514, 1.454, -7.963], [-1.26, 3.632, -7.963], [-5.037, 1.448, -7.964], [-3.778, 3.634, -6.422], [-0.0, 1.456, -6.423], [-6.295, 3.636, -6.423], [-2.519, 1.454, -6.422], [-1.26, 3.635, -6.422], [-5.036, 1.454, -6.424], [-6.294, 2.182, -5.909], [-7.553, 4.362, -5.907], [-1.262, 2.181, -5.908], [-3.777, 2.181, -5.907], [-2.52, 4.362, -5.908], [-5.036, 0.001, -5.909], [-1.26, 2.182, -4.367], [-6.296, 2.181, -4.369], [-7.553, 4.362, -4.367], [-3.778, 2.182, -4.366], [-2.519, 0.002, -4.367], [-5.036, 0.003, -4.369], [-3.777, 0.73, -3.851], [-5.038, 2.909, -3.853], [-1.259, 0.728, -3.852], [-2.518, 2.91, -3.853], [-6.295, 0.728, -3.851], [-7.553, 2.908, -3.854], [-3.777, 0.727, -2.313], [-5.036, 2.907, -2.313], [-1.259, 0.727, -2.313], [-2.518, 2.907, -2.313], [-6.294, 0.727, -2.313], [-7.553, 2.907, -2.313], [-2.518, 1.454, -1.799], [-3.777, 3.634, -1.799], [0.0, 1.454, -1.799], [-1.259, 3.634, -1.799], [-5.036, 1.454, -1.799], [-6.294, 3.634, -1.799], [-2.518, 1.454, -0.257], [-3.777, 3.634, -0.257], [0.0, 1.454, -0.257], [-1.259, 3.634, -0.257], [-5.036, 1.454, -0.257], [-6.294, 3.634, -0.257], [-1.259, 2.18, 0.257], [-2.518, 4.361, 0.257], [-6.294, 2.18, 0.257], [0.0, 4.361, 0.257], [-3.777, 2.18, 0.257], [-5.036, 4.361, 0.257], [-1.259, 2.18, 1.799], [-2.518, 4.361, 1.799], [-6.294, 2.18, 1.799], [0.0, 4.361, 1.799], [-3.777, 2.18, 1.799], [-5.036, 4.361, 1.799], [0.0, 2.907, 2.313], [-1.259, 0.727, 2.313], [-5.036, 2.907, 2.313], [-6.294, 0.727, 2.313], [-2.518, 2.907, 2.313], [-3.777, 0.727, 2.313], [0.001, 2.908, 3.852], [-1.259, 0.728, 3.853], [-5.035, 2.91, 3.853], [-6.291, 0.729, 3.854], [-2.517, 2.907, 3.854], [-3.778, 0.725, 3.851], [-1.258, 3.634, 4.367], [-7.552, 1.454, 4.367], [-6.295, 3.635, 4.367], [-5.033, 1.456, 4.37], [-3.776, 3.634, 4.368], [-2.52, 1.452, 4.366], [-1.259, 3.635, 5.908], [-6.294, 3.636, 5.907], [-3.777, 3.636, 5.908], [0.0, 1.454, 5.908], [-5.033, 1.454, 5.909], [-2.519, 1.454, 5.907], [-7.554, 4.361, 6.421], [-2.518, 4.361, 6.424], [-3.776, 2.182, 6.423], [-1.26, 2.181, 6.424], [-5.035, 4.362, 6.422], [-6.293, 2.181, 6.422], [-3.778, 2.179, 7.962], [-2.518, 4.358, 7.964], [-0.005, 4.36, 7.961], [-1.262, 2.181, 7.966], [-6.294, 2.179, 7.963], [-5.036, 4.362, 7.962], [-1.263, 0.726, 8.487], [-6.297, 0.722, 8.48], [-5.036, 2.907, 8.483], [-2.522, 2.904, 8.485], [-3.776, 0.726, 8.484], [-0.001, 2.905, 8.484], [-1.266, 0.726, 10.015], [-5.035, 2.906, 10.011], [-2.518, 2.907, 10.013], [-3.78, 0.72, 10.011], [-6.299, 0.724, 10.008], [-0.006, 2.904, 10.012], [-5.049, 1.441, 10.56], [-6.288, 3.62, 10.559], [-0.004, 1.457, 10.562], [-2.515, 1.444, 10.563], [-3.777, 3.637, 10.564], [-1.271, 3.624, 10.565], [-6.271, 3.615, 11.913], [-5.069, 1.436, 11.914], [-0.006, 1.476, 11.915], [-2.491, 1.44, 11.916], [-3.777, 3.657, 11.917], [-1.296, 3.611, 11.918], [-0.007, 4.35, 13.098], [-3.782, 2.171, 13.1], [-6.318, 2.173, 14.891], [-2.541, 4.354, 14.891], [-1.272, 2.174, 15.55], [-5.049, 4.354, 15.55], [-0.008, 4.354, 16.198], [-3.785, 2.174, 16.198], [-6.279, 2.174, 17.442], [-2.503, 4.355, 17.441], [-1.234, 2.175, 18.476], [-5.011, 4.356, 18.476], [0.014, 4.356, 19.338], [-3.763, 2.175, 19.337], [-6.293, 2.175, 20.2], [-2.516, 4.356, 20.198], [-5.02, 4.356, 21.234], [-1.246, 2.175, 21.234]]}}], "notes_on_the_results": {"notes": ["the search could add or remove atoms at the chemical potentials given, as if from a reservoir, and the interface energy includes what that gained; had the two crystals been their only source, with pure elements left over, the same cells would give −3.93 J/m², or less if those elements reacted in turn"]}, "run_times": ["structure search with the learned potential PET-MAD (170 atoms): 698 s on 16 vCPUs (Intel Xeon).", "r²SCAN relaxation in our DFT code (170 atoms): 280 s on 16 vCPUs (AMD EPYC).", "r²SCAN single point in our DFT code (170 atoms): 507 s on 16 vCPUs (Intel Xeon)."]}